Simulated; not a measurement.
{"formula": "MnIrAl2", "space_group": "I4/mmm", "property": "plasma frequency and Fermi velocity", "method": {"name": "r²SCAN", "program": "The DFT code and BoltzTraP2 26.3.1", "known_error": "In our tests on 28 metals, its plasma frequencies missed the measured ones by 13% in the median and were mostly too high, most of all in the magnets Fe and FeSn, at 1.7 and 2.6 times the measured."}, "notes": ["BoltzTraP2 interpolated the bands from 180 irreducible k-points. The sums over the Fermi surface are at 300 K, without spin–orbit coupling. The plasma frequency is Drude's, unscreened. All electrons are taken to have one mean free path λ, which isn't calculated. Correlations that make electrons heavier are left out.", "These are the figures of the magnetic order that is given, and can change much with that order.", "The remaining notes are on the crystal's structure and ground state.", "r²SCAN can give a metal moments that are too large, or that the real one lacks, and can choose the wrong order."], "structure": {"cell": {"a": 4.049, "c": 6.674}, "sites": [["Mn", "2a", 0, 0, 0], ["Ir", "2b", 0, 0, 0.5], ["Al", "4d", 0, 0.5, 0.25]], "relaxed_in": "r²SCAN", "starting_structure": "a calculated one from the Alexandria database"}, "values": {"plasma_frequency_eV": 3.92, "rms_fermi_velocity_1e5_m_per_s": 5.06, "resistivity_times_mean_free_path_1e-16_ohm_m2": 18.0, "lowest_plasma_frequency_eV": 3.59, "highest_plasma_frequency_eV": 4.07, "resistivity_times_mean_free_path_along_best_axis_1e-16_ohm_m2": 17.6, "resistivity_times_mean_free_path_along_worst_axis_1e-16_ohm_m2": 18.8}, "ground_state": {"method": "r²SCAN", "program": "dft", "energy_above_hull_meV_per_atom": 29, "magnetic_order": "antiferromagnetic"}, "notes_on_the_results": {"notes": ["The plasma frequency is 4.07 eV in the ab plane and 3.59 along c, with a root mean square of 3.92. On their own k-mesh, these sums have 0.31 states per eV and atom at the Fermi level.", "The resistivity times λ is 17.6 × 10⁻¹⁶ Ω m² in the ab plane and 18.8 along c, with a harmonic mean of 18.0.", "The remaining notes are on the crystal's structure and ground state.", "The crystal's relaxation began in space group Fm-3m with 4 atoms in the primitive cell, and didn't keep that symmetry."]}, "run_times": {"this_property": ["r²SCAN single point with band energies, 3 runs (8 atoms, 810 k-points, spin-polarised): from 6 s (bands at 180 k-points) to 7 s (bands at 75 k-points) on 16 vCPUs, summing to 19 s.", "BoltzTraP2, band interpolation and Boltzmann transport, 2 runs (8 atoms, 8 bands): 7 s (75 irreducible k-points) and 7 s (180 irreducible k-points) on 4 vCPUs (Intel Xeon).", "Together these used 6.0 vCPU-minutes."]}}